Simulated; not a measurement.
{"formula": "Cs2GeP2", "space_group": "Ibam", "property": "effective masses", "method": {"name": "r²SCAN+rVV10 without spin–orbit coupling or phonons, as the bare bands' conductivity masses, averaged over each edge's carriers at 300 K", "program": "The DFT code and BoltzTraP2 26.3.1", "known_error": "In our tests against HSE06 with spin–orbit coupling, r²SCAN's mean masses were 8% off for the electrons of 12 semiconductors and 13% off for the holes of nine, which were mostly too light."}, "notes": ["A carrier's mass is the harmonic mean over directions.", "The distance to the next band is the least at one k-point, among the states within 0.1 eV of the edge.", "Coordinates of k are in the reciprocal axes of the conventional cell.", "The remaining notes are on the crystal's structure and ground state.", "The gap in r²SCAN+rVV10 is typically 20 to 30% too narrow, by our tests."], "values": {"electron_mass_mₑ": 0.98, "electron_masses_by_direction_mₑ": {"along c": 0.58, "along a": 1.5, "along b": 1.5}, "electron_density_of_states_mass_mₑ": 2.7, "effective_density_of_conduction_states_at_300_K_per_cm3": 1.1e+20, "conduction_bottom_at": "near k = (0.33, 0, 0.36)", "distance_to_the_next_conduction_band_eV": 0.0, "hole_mass_mₑ": 1.0, "hole_masses_by_direction_mₑ": {"along c": 0.6, "along b": 1.4, "along a": 1.8}, "hole_density_of_states_mass_mₑ": 1.1, "effective_density_of_valence_states_at_300_K_per_cm3": 2.8e+19, "valence_top_at": "zone-boundary point k = (0, 1, 0)", "distance_to_the_next_valence_band_eV": 0.43}, "structure": {"cell": {"a": 7.416, "b": 14.221, "c": 6.367}, "sites": [["Cs", "8j", 0.1633, 0.3519, 0], ["Ge", "4a", 0, 0, 0.25], ["P", "8j", 0.1587, 0.0903, 0]], "relaxed_in": "r²SCAN+rVV10", "starting_structure": "a calculated one from the Alexandria database"}, "ground_state": {"method": "r²SCAN+rVV10", "program": "dft", "energy_above_hull_meV_per_atom": 0, "magnetic_order": "none"}, "run_times": {"this_property": ["r²SCAN+rVV10 single point with band energies, 2 runs (10 atoms, 32 k-points): 7 s (bands at 1 k-point) and 8 s (bands at 32 k-points) on 4 vCPUs (AMD EPYC).", "r²SCAN+rVV10 single point with band energies, 5 runs (10 atoms, 32 k-points): from 9 s (bands at 209 k-points) to 46 s (bands at 320 k-points) on 16 vCPUs, summing to 90 s.", "BoltzTraP2, band interpolation and Boltzmann transport (10 atoms, 4 bands, 722 irreducible k-points): 19 s on 4 vCPUs (AMD EPYC).", "Together these used 26 vCPU-minutes."]}}